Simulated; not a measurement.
{"formula": "MgCoMnO4", "space_group": "P2/m", "property": "magnetic ground state among collinear orders", "method": {"name": "r²SCAN+U (U = 2.3 eV on Co and 1.7 eV on Mn)", "program": "dft", "known_error": "On oxides and halides with a U in our tests, it told rightly whether a magnet has a net moment or is an antiferromagnet in 158 of 184, missed measured ordered moments by 0.3 μB on average, and gave an order to 10 of 11 that really have none. Its competing phases and elements may have used any of our builds. Put on one zero, their energies agreed within 0.13 meV per atom in nine of ten, but about one magnetic run in fifty ended in another state."}, "notes": ["The moments are spins alone, and a site's is that within a sphere whose radius is about 0.4 of its atom's shortest bond.", "A label such as O1 counts that element's sites, in the structure's order.", "In our tests on oxides, the gap in r²SCAN with a U missed measured ones by 0.5 eV on average, and was about as often too wide as too narrow."], "caution": "Some of these results are doubtful; see the notes after them.", "structure": {"cell": {"a": 5.175, "b": 2.913, "c": 5.134, "beta": 108.88}, "sites": [["Mg", "1a", 0, 0, 0], ["Co", "1g", 0.5, 0, 0.5], ["Mn", "1f", 0, 0.5, 0.5], ["O", "2m", 0.2075, 0, 0.71], ["O", "2n", 0.2221, 0.5, 0.2692]], "relaxed_in": "r²SCAN+U (U = 2.3 eV on Co and 1.7 eV on Mn)", "starting_structure": "a calculated one from the Materials Project"}, "values": {"magnetic_order": "antiferromagnetic", "kind_of_order_is_decided_in_this_method": true, "net_moment_μB_per_formula_unit": 0.0, "site_moments_μB": {"Co": [2.62, -2.62], "Mn": [2.68, -2.68], "O1": [0.07, -0.07], "O2": [0.08, -0.08]}, "list_of_orders": [{"order": "the ground state's order (spins opposed in none of the Co–Co pairs at 2.91 Å, all of the Co–Mn pairs at 2.96 Å, all of the Co–Co pairs at 5.14 Å and none at 5.16 Å)", "energy_meV_per_magnetic_atom": -7.4}, {"order": "spins opposed in none of the Co–Co pairs at 2.91 Å, all of the Co–Mn pairs at 2.96 Å, half of the Co–Co pairs at 5.14 Å and none at 5.16 Å", "energy_meV_per_magnetic_atom": -7.2}, {"order": "Co opposed to Mn (spins opposed in none of the Co–Co pairs at 2.91 Å, all of the Co–Mn pairs at 2.96 Å, none of the Co–Co pairs at 5.14 Å and none at 5.16 Å)", "energy_meV_per_magnetic_atom": -6.9}, {"order": "parallel spins", "energy_meV_per_magnetic_atom": 0}, {"order": "spins opposed in all of the Co–Co pairs at 2.91 Å, half of the Co–Mn pairs at 2.96 Å, none of the Co–Co pairs at 5.14 Å and none at 5.16 Å", "energy_meV_per_magnetic_atom": 13.3}]}, "ground_state": {"method": "r²SCAN+U", "program": "dft", "energy_above_hull_meV_per_atom": 30}, "notes_on_the_results": {"notes": ["By their coarse meshes of k-points, the list's energies can be several meV off.", "Spins are parallel out to 2.91 Å, and opposed in all of the Co–Mn pairs at 2.97 Å.", "This is the lowest state found from 13 collinear starts. The list's distances and energies, per Co or Mn atom, are from rougher runs with fewer k-points, on the structure relaxed from parallel spins. With the two compared states relaxed and with the full k-points, this state lies 7.8 meV per Co or Mn atom below parallel spins. In rougher runs, whose k-points may differ, another magnetic order lies only 0.5 meV per Co or Mn atom above the one that is given, and has a gap in r²SCAN+U that is about 0.3 eV narrower. The list leaves out further states, from −6.1 up.", "The electrons with a U may settle in several states, and this is the lowest that a search found in this cell."]}}